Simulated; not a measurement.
{"formula": "Li3ScBr6", "space_group": "C2", "property": "band gap", "method": {"name": "HSE06, without phonons or spin–orbit coupling, but for the values that name the coupling", "program": "dft"}, "notes": ["The change that spin–orbit coupling makes to the gap is from HSE06 made self-consistent with it.", "Coordinates of k are in the reciprocal axes of the conventional cell."], "structure": {"cell": {"a": 6.688, "b": 11.506, "c": 6.684, "beta": 109.54}, "sites": [["Li", "2a", 0, 0, 0], ["Li", "2a", 0, 0.3384, 0], ["Li", "2b", 0, 0.5076, 0.5], ["Sc", "2a", 0, 0.67, 0], ["Br", "4c", 0.2375, 0.5064, 0.2472], ["Br", "4c", 0.245, 0.8336, 0.2387], ["Br", "4c", 0.246, 0.6658, 0.7618]], "relaxed_in": "r²SCAN+rVV10", "starting_structure": "a calculated one, made by putting other elements into a structure from the Materials Project or the Crystallography Open Database and relaxing it with the learned potential PET-OMat"}, "values": {"band_gap_eV": 4.53, "gap_type": "indirect, but nearly direct", "valence_top_at": "Γ", "conduction_bottom_at": "zone-boundary point k = (0, 1, 0)", "least_direct_gap_eV": 4.55, "least_direct_gap_at": "zone-boundary point k = (0, 1, 0)", "band_gap_with_spin_orbit_eV": 4.34, "gap_type_with_spin_orbit": "indirect", "least_direct_gap_with_spin_orbit_eV": 4.5}, "ground_state": {"method": "r²SCAN+rVV10", "program": "dft", "energy_above_hull_meV_per_atom": 3, "band_gap_eV": 3.57, "magnetic_order": "none"}, "notes_on_the_results": {"on_the_method": {"known_error": "In our tests on ten ionic halides to which it gave 4 to 6 eV, HSE06 was 1.1 to 2.6 eV narrower than the measured band gap."}}, "run_times": {"this_property": ["HSE06 single point with band energies (10 atoms, 3×3×3 k-mesh, bands at 6 k-points): 12 s on 16 vCPUs (AMD EPYC).", "r²SCAN+SOC single point with band energies (10 atoms, 3×3×3 k-mesh, with a search for the band edges over many further k-points): 11 s on 16 vCPUs (Intel Xeon).", "HSE06+SOC single point with band energies (10 atoms, 3×3×3 k-mesh, bands at 2 k-points): 67 s on 16 vCPUs (AMD EPYC).", "r²SCAN single point (10 atoms, 36 k-points): 5 s on 4 vCPUs (Intel Xeon 6975P-C).", "r²SCAN single point (10 atoms, 180 k-points): 3 s on one H100 GPU.", "r²SCAN single point with band energies, 3 runs (10 atoms, 36 k-points): from 8 s (bands at 17 k-points) to 17 s (bands at 88 k-points) on 4 vCPUs, summing to 39 s.", "Together these used 27 vCPU-minutes and 3 s of an H100."]}}